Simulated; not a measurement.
{"formula": "NaInI2", "space_group": "R3m", "property": "Bader charges", "method": {"name": "r²SCAN+rVV10, with Bader's analysis of the density", "program": "our DFT code", "known_error": "In our tests on over 100 crystals, our DFT code's and VASP's mean charges of an element differed by 0.01 e in the median, and by about 0.3 e at most, in perchlorates, where our DFT code's match a calculation with all the electrons."}, "notes": ["A Bader charge is not an oxidation state: in a salt it's usually smaller, and in an alloy it also counts how the atoms share the space.", "Our own script averages the atoms' charges, and gives any maximum of the density on a bond between two like atoms of a non-metal or metalloid to those atoms.", "The values leave out spin–orbit coupling.", "The remaining notes are on the crystal's structure and ground state.", "The gap of a halide in r²SCAN+rVV10 is typically 25 to 35% too narrow, by our tests.", "With spin–orbit coupling a gap in r²SCAN+rVV10 is usually too narrow, so it needn't be nearer the real one than the gap without."], "caution": "The crystal's structure or ground state is in some doubt; see the notes after the results.", "values": {"mean_charges_e": {"Na": 0.86, "In": 0.64, "I": -0.75}, "mean_basin_volumes_Å3": {"Na": 10.2, "In": 33.2, "I": 51.8}}, "structure": {"cell": {"a": 4.537, "c": 24.735}, "sites": [["Na", "3a", 0, 0, 0], ["In", "3a", 0, 0, 0.1676], ["I", "3a", 0, 0, 0.4079], ["I", "3a", 0, 0, 0.5929]], "relaxed_in": "r²SCAN+rVV10", "starting_structure": "a calculated one from the Alexandria database"}, "ground_state": {"method": "r²SCAN+rVV10", "program": "our DFT code", "energy_above_hull_meV_per_atom": 57, "magnetic_order": "none"}, "notes_on_the_results": {"notes": ["The remaining notes are on the crystal's structure and ground state.", "Another structure of this formula, one from Alexandria in space group R-3m, lies 12 meV per atom below the crystal."]}, "run_times": {"this_property": ["Our DFT code, r²SCAN+rVV10 single point with Bader charges (4 atoms, 256 k-points): 18 s on 4 vCPUs (Intel Xeon)."]}}